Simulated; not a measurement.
{"step": "CH3Br* → CH3* + Br*", "face": "Mo₅Si₃(110)", "about": "Part of a network of reactions for the thermal atomic layer deposition of Mo5Si3 on itself. The slab was cut from the crystal at rev-vdW-DF2's lattice (a = 9.661, c = 4.905 Å), and is 6.8 Å thick, with its lowest 39% of atoms held and Si outermost. In rev-vdW-DF2 it had the lowest surface energy of 18 endings of 3 low-index faces that aren't polar, each in its smallest cell, at chemical potentials midway between those of the film's equilibria with its two neighbouring solids. In rev-vdW-DF2's tests of this slab with Cl, CO and an adatom, a finer k-mesh than the energies' moved an energy of adsorption by up to 0.01 eV (0.7%), a wider cell (where the site was the same) by 0.010 eV (0.5%), and more held layers by 0.11 eV (5.8%), where the percentages are of those energies' mean size.", "method": "Plane-wave PAW DFT in our DFT code. rev-vdW-DF2 made the structures and vibrations, from starts that learned potentials proposed, and r²SCAN+rVV10, optB88-vdW and RPBE are single points on those structures. optB88-vdW is close kin to rev-vdW-DF2, so their agreement shows little, and RPBE has no dispersion, so it binds large fragments too weakly. A star marks what is adsorbed. Each fragment is alone in its cell on a clean face, where a film that grows is crowded and rough. Energies are electronic, with no zero-point energy unless they say so. The slab is Mo30Si24, with its lowest 21 atoms held, in a cell of 1.01 nm² by 25 Å, with a dipole correction. Its k-mesh is 2×2 shifted for structures and 3×3 for energies, which are extrapolated from a Gaussian smearing of 0.2 eV. Each energy had a search for lower electronic states. rev-vdW-DF2's also tested for a magnet, and the other methods have spin only where it found one. Wavenumbers are with the slab held still, so by the reduced mass the stretch of a bond to one of its atoms is too low, by up to about half where that atom is much the lighter. Reactants and products are each at their lowest found, and apart, from runs that aren't among those timed here. Free molecules and solids were relaxed in rev-vdW-DF2 too, in cells and meshes of their own, and each method has one cutoff for them and the slab. Atoms count as bonded within 1.22 times the sum of their covalent radii plus 0.1 Å, and hollows of different stacking aren't told apart.", "search": "The learned potential PET-MAD began 18 scans and 40 guesses with the bonds half made, and refined the lowest, which it also tried at 24 other places. Another learned potential climbed from 32 copies of the lowest tops. DFT tried 3 of the lowest paths, and a lower one may exist. Moves between sites and conformers are taken to be faster than the step. One calculator jumped between all these structures, which is the likely cause of any warning on its trajectory's energy.", "known_errors": ["Against 15 barriers of small molecules on Ru, Rh, Ir and NiAl, derived from measurements (three are those of functionals that match molecular beams, one of them RPBE), the mean absolute error was 0.41 eV (46% of the mean size) in rev-vdW-DF2, 0.50 (55%) in r²SCAN+rVV10, 0.35 (39%) in optB88-vdW and 0.16 (18%) in RPBE. On average rev-vdW-DF2 put the 7 from the gas 0.56 eV (77%) too low, the 5 splittings on the surface 0.29 eV (31%) too low and the 3 recombinations 0.28 eV (22%) too high. In rev-vdW-DF2, 29 differences between them of over 0.2 eV (0.87 on average) were 58% off, and 86% had the right sign. So rev-vdW-DF2 missed our pass mark (0.2 eV and 25%, with differences under 50% off and 85% right in sign). RPBE met it. Trends between faces are barely tested. No measured case had a halogen, a precursor or a large ligand, or was on Mo or a silicide.", "A random 162 steps were searched again on PET-MAD alone, about three times as hard and from another seed. In rev-vdW-DF2 its top was over 0.1 eV lower (about 14% of a typical barrier) in 24, and that much higher in 11. Only 10 of the lower ones were converged saddles that lead to the products, and those were at most 0.5 eV lower.", "As a test of the program alone, VASP made r²SCAN+rVV10 single points on the same structures for 1099 steps of smaller fragments without spin. Its barriers differed from our DFT code's by a mean 0.004 eV (0.6% of their mean size), and by at most 0.03."], "outcome": "The top is a saddle that was converged on DFT's forces, with a negative curvature along its mode. DFT relaxations from its two sides gave the structures before and after it. Those could stop at 0.05 eV/Å, so either may be a shelf and no true minimum.", "top_above_the_reactants_eV": {"rev-vdW-DF2": 0.4, "r²SCAN+rVV10": 0.28, "optB88-vdW": 0.32, "RPBE": 0.3, "range": "0.12 eV, 37% of their mean size (0.12 eV without RPBE)"}, "top_above_the_free_molecule_eV": {"rev-vdW-DF2": -0.21, "r²SCAN+rVV10": -0.41, "optB88-vdW": -0.3, "RPBE": 0.42, "range": "0.83 eV, 248% of their mean size (0.20 eV without RPBE)", "signs": "differ, but only by RPBE's"}, "reaction_energy_eV": {"rev-vdW-DF2": -1.84, "r²SCAN+rVV10": -1.94, "optB88-vdW": -1.85, "RPBE": -1.68, "range": "0.26 eV, 14% of their mean size (0.10 eV without RPBE)", "signs": "agree"}, "rates": {"about": "By transition-state theory, at kT/h over the highest in free energy of the top and the two sides, with no tunnelling, diffusion or count of equivalent paths. Where two fragments meet, a constant is per site, and is to be multiplied by both coverages. The adsorbate's atoms vibrate harmonically on a rigid slab, with imaginary modes and those under 50 cm⁻¹ raised to that, which understates the entropy of what is loosely bound.", "°C": [200, 300, 400], "forward": {"rev-vdW-DF2_zero_point_change_to_the_top_eV": -0.12, "rev-vdW-DF2_prefactor_over_the_top_at_300_°C_per_s": "3.9e+13", "log10_rate_constant_per_s": {"rev-vdW-DF2": [10.5, 11.1, 11.6], "r²SCAN+rVV10": [11.8, 12.2, 12.5], "optB88-vdW": [11.4, 11.9, 12.2], "RPBE": [11.5, 12.0, 12.3], "range": [1.3, 1.1, 0.9], "range_without_RPBE": [1.3, 1.1, 0.9]}}, "backward": {"rev-vdW-DF2_zero_point_change_to_the_top_eV": -0.08, "rev-vdW-DF2_prefactor_over_the_top_at_300_°C_per_s": "4.8e+14", "log10_rate_constant_per_s": {"rev-vdW-DF2": [-8.5, -4.3, -1.4], "r²SCAN+rVV10": [-8.2, -4.1, -1.2], "optB88-vdW": [-7.6, -3.6, -0.8], "RPBE": [-5.7, -2.0, 0.6], "range": [2.8, 2.3, 2.0], "range_without_RPBE": [0.9, 0.7, 0.6]}}, "from_the_gas": {"about": "Of an ideal gas that is trapped at every collision, and then either leaves or takes this step, on 15 sites a nm².", "collisions_per_site_and_s_at_10_Pa": [8300.0, 7500.0, 6900.0], "log10_chance_per_collision": {"rev-vdW-DF2": [0.0, -0.1, -0.1], "r²SCAN+rVV10": [0.0, 0.0, 0.0], "optB88-vdW": [0.0, 0.0, 0.0], "RPBE": [-5.7, -4.9, -4.2], "range": [5.7, 4.9, 4.2], "range_without_RPBE": [0.0, 0.1, 0.1]}}}, "in_rev-vdW-DF2": {"apart": {"CH3Br*": "Br to 2 Mo", "Br*": "Br to 2 Mo", "CH3*": "C to 2 Mo; H to 1 Mo"}, "along_the_path": {"before": {"eV_against_the_top_on_the_structures_mesh": -0.4, "parting_C1–Br5_Å": 2.03, "bonded": "Br to 2 Mo"}, "top": {"eV_against_the_top_on_the_structures_mesh": 0.0, "parting_C1–Br5_Å": 2.85, "bonded": "Br to 2 Mo"}, "after": {"eV_against_the_top_on_the_structures_mesh": -2.22, "parting_C1–Br5_Å": 4.91, "bonded": "C to 2 Mo; H to 1 Mo; Br to 2 Mo"}}, "at_the_top": {"bonds_to_the_slab_Å": {"Br5–Mo(s)": [2.62, 2.62]}, "own_bonds_Å": {"C1–H2": 1.09, "C1–H3": 1.09, "C1–H4": 1.09}, "bader_charge_e": -0.37, "bader_charges_e": {"C1": -0.1, "H2": 0.04, "H3": 0.04, "H4": 0.05, "Br5": -0.41}, "work_function_eV": {"clean": 4.92, "with_it": 4.67}, "d_band_centre_of_the_bonded_atoms_when_clean_eV": -0.32, "moment_of_the_cell_μB": 0.78, "largest_move_of_a_slab_atom_Å": 0.13, "wavenumbers_cm-1": "91i 26i 56 58 90 110 165 346 360 672 1356 1357 3015 3187 3196", "structure_Å": "C1 0.00 0.00 2.86; H2 -0.78 0.13 2.12; H3 0.77 0.76 2.96; H4 -0.13 -0.74 3.65; Br5 1.67 -1.73 1.35; Mo(s) 2.53 -0.67 -0.89; Mo(s) 0.68 -2.67 -0.89"}}, "notes": ["In RPBE the reactant lies above the free molecule at this structure, so that method's rates here mean little.", "No barrier was sought between the gas and its adsorbed state."], "run_times": ["a search for a fragment's poses with the learned potential PET-MAD (59 atoms): 142 s on 16 vCPUs (Intel Xeon).", "a search for a step's saddles with the learned potential PET-MAD (59 atoms): 680 s on 16 vCPUs (Intel Xeon).", "rev-vdW-DF2 search for a saddle and its ends in our DFT code, with the learned potential PET-MAD choosing the steps, 3 runs (59 atoms): 708 to 843 s each on 16 vCPUs (AMD EPYC, Intel Xeon).", "rev-vdW-DF2 relaxation of a slab in our DFT code (54 atoms): 20 s on 16 vCPUs (AMD EPYC).", "rev-vdW-DF2 single point on a slab in our DFT code, with a search for lower electronic states, 4 runs (54 to 59 atoms): 17 to 253 s each on 16 vCPUs (AMD EPYC, Intel Xeon).", "r²SCAN+rVV10 single point on a slab in our DFT code, with a search for lower electronic states, 3 runs (54 to 59 atoms): 51 to 187 s each on 16 vCPUs (AMD EPYC).", "optB88-vdW single point on a slab in our DFT code, with a search for lower electronic states, 3 runs (54 to 59 atoms): 41 to 231 s each on 16 vCPUs (Intel Xeon).", "RPBE single point on a slab in our DFT code, with a search for lower electronic states, 3 runs (54 to 59 atoms): 41 to 84 s each on 16 vCPUs (AMD EPYC, Intel Xeon).", "searches for saddles and their ends with a learned potential, and not DFT (59 atoms): 29 s on one shared H100.", "rev-vdW-DF2 force constants of an adsorbate by finite differences in our DFT code, 2 runs (59 atoms): 248 to 857 s each on 16 vCPUs (AMD EPYC)."]}